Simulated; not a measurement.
{"formula": "CsSbSe2", "space_group": "P2_1/c", "property": "the gap and the moments in a hybrid functional", "method": {"name": "a hybrid functional, starting from the crystal as relaxed in r²SCAN+rVV10", "program": "dft", "settings": {"hybrid": "r2SCAN0"}, "run_in": "r²SCAN0", "as_run": ["The DFT code calculated the crystal as relaxed in r²SCAN+rVV10, with no atom moved, in r²SCAN0, which has 25% exact exchange at every range, with the rest of exchange and correlation from r²SCAN."], "in_general": "Bands and any moments are made self-consistent in the hybrid from the ground state's magnetic order, with atoms held and without spin–orbit coupling. The less a crystal screens, the more exact exchange it needs. In our tests against 125 nonmagnetic solids' measured gaps, HSE06 was mostly nearer where PBE0 gave under 5 eV, which averaged 0.5 too wide. PBE0 was nearer above. Beyond 6.5 eV both fell short. The DFT code gives the levels and the moments, and our own scripts find the band edges among them."}, "notes": ["The DFT code calculated the crystal as relaxed in r²SCAN+rVV10, with no atom moved, in r²SCAN0, which has 25% exact exchange at every range, with the rest of exchange and correlation from r²SCAN."], "structure": {"cell": {"a": 7.569, "b": 10.193, "c": 7.477, "beta": 102.74}, "sites": [["Cs", "4e", 0.1655, 0.5614, 0.2881], ["Sb", "4e", 0.4096, 0.1692, 0.369], ["Se", "4e", 0.1725, 0.2477, 0.5453], ["Se", "4e", 0.3233, 0.5699, 0.7964]], "relaxed_in": "r²SCAN+rVV10", "starting_structure": "a measured one from the Crystallography Open Database"}, "values": {"band_gap_by_r²SCAN0_in_eV": 2.75}, "notes_on_the_results": {"notes": ["Band gap (r²SCAN0): 2.75 eV, indirect, from a point near k = (0.01, 0, 0.37) to the zone-boundary point k = (0.5, 0, 0). The least direct gap is 3.03 eV, at the zone-boundary point k = (0.5, 0, 0). r²SCAN+rVV10's own gap is 1.54 eV, and its least direct gap is 1.79 eV. Here k is in the reciprocal axes of the conventional cell."]}, "run_times": {"this_calculation": ["r²SCAN0 single point with band energies (16 atoms, 20 k-points, bands at 7 k-points): 76 s on 32 vCPUs (AMD EPYC)."]}}